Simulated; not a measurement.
{"formula": "AgAuS2", "space_group": "C2/m", "property": "lattice thermal conductivity", "of": {"temperature_K": 300}, "method": {"name": "the phonons' Boltzmann equation with three-phonon, four-phonon and isotope scattering but none by electrons, and wave-like tunnelling between branches, on forces from r²SCAN+rVV10", "program": "The DFT code, phono3py 4.13 and FourPhonon 1.3, with our own scripts for the force constants", "known_error": "In our test of r²SCAN near 300 K on 44 crystals that are bonded in three dimensions, it lay typically 13% above single crystals' measured values and 50% above polycrystals', and one in ten was off by a factor of 2. None of those was a metal or a magnet, or held hydrogen."}, "notes": ["The crystal is taken as perfectly ordered, and any mixing of its elements on one kind of site, as in a solid solution, would usually lower the conductivity, and greatly if their masses differ widely.", "The conductivity is a mean over directions, for the perfect lattice as it is at 0 K, whether or not that survives to this temperature.", "The force constants were fitted to the forces in 192 randomly displaced supercells, without the long-range forces of Born charges, which need a gap.", "The strongest bonds set the cubic forces' share, which says little of a loosely held atom.", "The carriers' medians are weighted by the heat that each mode carries, and that of the free path needn't be the product of the other two. These medians follow whichever modes still carry the heat, so more scattering can raise them.", "The carriers' speed along a direction is only its part that way, and the figures that name no direction are of the mean.", "Branches are counted from the lowest at each wavevector.", "The phonons' mesh has 3,762 wavevectors, and a listed mode's share of the heat is that of all its equivalent wavevectors together. The modes nearest Γ also stand for the longer waves that the mesh misses, so their shares, and those of the lowest frequencies, depend on the mesh. The four-phonon rates are sampled at random, so the lifetime and share of a mode that is scattered mostly that way can be far off.", "Tunnelling between branches is in the conductivity, and is left out of the shares of the heat and of the medians.", "The grains' walls are taken to scatter every phonon. The values by axis within one grain include tunnelling.", "The heat capacity and the diffusivity too are the vibrations' alone.", "The supercells' electrons are smeared by 0.2 eV, which weakens any anomaly that comes from the Fermi surface.", "Wavevectors q are in the reciprocal axes of the conventional cell.", "The values leave out spin–orbit coupling.", "The remaining notes are on the crystal's structure and ground state.", "r²SCAN+rVV10 puts Cu's and Ag's filled d levels too high, so such a compound's gap is typically 0.6 to 1.1 eV too narrow, and can close."], "caution": "Some of these results are doubtful; see the notes after them.", "values": {"conductivity_W_per_m_K": 3.8, "conductivity_by_axis_W_per_m_K": {"a": 1.3, "b": 6.7, "c": 3.6}, "principal_conductivities_W_per_m_K": [1.1, 3.6, 6.7], "isotopically_pure_conductivity_W_per_m_K": 3.8, "conductivity_in_100_nm_grains_W_per_m_K": 3.2, "conductivity_by_axis_within_one_100_nm_grain_W_per_m_K": {"a": 1.0, "b": 5.8, "c": 2.9}, "frequency_below_which_heat_is_carried_in_100_nm_grains_cm-1": {"50%": 69, "90%": 237}, "percent_of_heat_by_the_lowest_three_branches_in_100_nm_grains": 41, "lattice_thermal_diffusivity_mm2_per_s": 2.0, "isochoric_heat_capacity_MJ_per_m3_K": 1.91, "heat_carriers": {"median_free_path_nm": 10, "median_speed_km_per_s": 1.8, "median_lifetime_ps": 5.7, "percent_of_heat_capacity_that_carries_half_the_heat": 6.5}, "heat_carriers_along_the_best_direction": {"median_speed_km_per_s": 1.8, "median_lifetime_ps": 5.3, "percent_of_heat_capacity_that_carries_half_the_heat": 3.9}, "heat_carriers_along_the_worst_direction": {"median_speed_km_per_s": 0.85, "median_lifetime_ps": 10, "percent_of_heat_capacity_that_carries_half_the_heat": 0.87}, "frequency_below_which_heat_is_carried_cm-1": {"50%": 62, "90%": 222}, "percent_of_heat_by_frequency_cm-1": {"0 to 50": 36, "50 to 100": 42, "100 to 150": 11, "150 to 200": 0, "200 to 250": 4, "250 to 300": 3, "over 300": 4}, "percent_of_heat_by_branch": {"1": 13, "2": 18, "3": 16, "4": 16, "5": 12, "6": 14, "7 to 12": 11}, "modes_that_carry_the_most_heat": [{"branch": 2, "at": "q = (1/9, 1/19, 0)", "equivalent_wavevectors": 4, "frequency_cm-1": 12, "speed_km_per_s": 1.9, "lifetime_ps": 100, "percent_of_heat": 0.9}, {"branch": 2, "at": "q = (0, 1/19, 1/11)", "equivalent_wavevectors": 4, "frequency_cm-1": 13, "speed_km_per_s": 1.8, "lifetime_ps": 100, "percent_of_heat": 0.8}, {"branch": 1, "at": "q = (1/9, 0, −1/11)", "equivalent_wavevectors": 2, "frequency_cm-1": 6, "speed_km_per_s": 1.6, "lifetime_ps": 190, "percent_of_heat": 0.7}, {"branch": 2, "at": "q = (0, 1/19, 0)", "equivalent_wavevectors": 2, "frequency_cm-1": 10, "speed_km_per_s": 2.2, "lifetime_ps": 99, "percent_of_heat": 0.7}, {"branch": 3, "at": "q = (1/9, 0, −1/11)", "equivalent_wavevectors": 2, "frequency_cm-1": 17, "speed_km_per_s": 3.0, "lifetime_ps": 50, "percent_of_heat": 0.6}, {"branch": 2, "at": "q = (1/9, 1/19, −1/11)", "equivalent_wavevectors": 4, "frequency_cm-1": 16, "speed_km_per_s": 2.1, "lifetime_ps": 50, "percent_of_heat": 0.5}, {"branch": 3, "at": "q = (0, 0, 1/11)", "equivalent_wavevectors": 2, "frequency_cm-1": 15, "speed_km_per_s": 3.0, "lifetime_ps": 42, "percent_of_heat": 0.5}, {"branch": 2, "at": "q = (0, 0, 1/11)", "equivalent_wavevectors": 2, "frequency_cm-1": 10, "speed_km_per_s": 1.9, "lifetime_ps": 100, "percent_of_heat": 0.5}], "heat_capacity_weighted_anharmonic_linewidth_percent_of_frequency": 2.1, "cubic_forces_at_classical_thermal_displacements_percent_of_harmonic": 20, "four_phonon_percent_of_heat_carrying_phonons_scattering": 29, "tunnelling_percent_of_conductivity": 2}, "structure": {"cell": {"a": 7.522, "b": 3.524, "c": 6.596, "beta": 113.67}, "sites": [["Ag", "2a", 0, 0, 0], ["Au", "2d", 0, 0.5, 0.5], ["S", "4i", 0.164, 0, 0.7462]], "relaxed_in": "r²SCAN+rVV10", "starting_structure": "a calculated one from the Alexandria database"}, "ground_state": {"method": "r²SCAN+rVV10", "program": "dft", "energy_above_hull_meV_per_atom": 5, "magnetic_order": "none"}, "notes_on_the_results": {"notes": ["The direction of the lowest principal value lies 6° from the normal to b and c.", "In r²SCAN+rVV10 the crystal has no gap, or one of under 0.1 eV. Heat that electrons carry, which is most of a good metal's, is left out, and so is their scattering of phonons. In our test, InAs, InSb and black phosphorus, whose calculated gaps are under 0.1 eV, came within 13% of their measured conductivities. Cu, TiC and θ-TaN came within 15% of the lattice's part in published calculations that have that scattering, but W was 4 times as high. Al was about 2 to 3.5 times as high as published even without it. TiN, HfN, TaC and NbC, which were checked for their high values, were 4 to 9 times as high as published lattice parts.", "The conductivity would be 64% higher without four-phonon scattering, and 4% lower in the relaxation-time approximation. The rise without four-phonon scattering is more than those collisions' share suggests, partly since it rests on modes with little other scattering, which are sampled coarsely.", "Our own correction for the longest sound waves, which phono3py's mesh samples poorly, gives 4% of the conductivity.", "By the fitted force constants, the lowest optical mode at Γ is 42 cm⁻¹, moving the atoms mostly along b, with 71% of its kinetic energy on Ag and 22% on Au; and the lowest mode of the waves that double the cell, at q = (1, 0, 1/2), is 23 cm⁻¹, moving the atoms mostly along b, with 76% of its kinetic energy on Au and 24% on S. Under 40 cm⁻¹ the fit can be off by tens of cm⁻¹, and can hide a weak instability. A mode can be low because its atoms are heavy, so these shares needn't show which atom is held most loosely.", "A separate calculation of its harmonic spectrum, by frozen waves, found no imaginary mode at its own wavevectors.", "The remaining notes are on the crystal's structure and ground state.", "The crystal's strongest bonds, judged by their lengths, formed layers before its relaxation, and now form a three-dimensional network.", "The crystal lies 5 meV per atom above another structure of this formula, one built by analogy with a form of NaAuSe₂, in space group P2_1/c."]}, "run_times": {"this_property": ["Drawing of randomly displaced supercells: 2 s on 4 vCPUs (AMD EPYC).", "r²SCAN+rVV10 single point, 196 runs: from 6 s (16 atoms, 48 k-points) to 53 s (32 atoms, 100 k-points) on 16 vCPUs (AMD EPYC), summing to 50 min.", "phono3py and FourPhonon, phonon Boltzmann transport with three-phonon scattering and randomly sampled four-phonon processes, after a fit of force constants to given forces (4 atoms, 3,762 three-phonon q-points): 7.7 min on 16 vCPUs (AMD EPYC).", "Together these used 15 vCPU-hours."]}}